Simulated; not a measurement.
{"formula": "TaRuSb", "space_group": "F-43m", "property": "point defect", "of": {"defect": "Ge on Sb's site"}, "method": {"name": "r²SCAN supercell at one k-point, searched from several starting structures in PBEsol, corrected for its size, and set against HSE06's band edges", "program": "VASP 6.6.1, with our DFT code for the band edges and the permittivity, and pydefect 0.10.1 for the correction", "known_error": "Twenty-four acceptors' levels were 0.26 eV from measured ones on average, and mostly too deep; formation energies were 0.5 eV off for Schottky and Frenkel pairs, nearly all in halides, and a like calculation of neutral oxygen vacancies was 0.8 eV off."}, "notes": ["Charges from +1 to −1 were calculated, in a supercell of 48 atoms whose images lie 10.7 Å apart. There, at one mean-value k-point, away from Γ, VASP relaxed six defect structures with PBEsol, and then, with r²SCAN, the best at each charge that the defect held. A relaxation stops, often at its first step in the second functional, once it is predicted to gain under 4 meV more in the first or 8 meV in the second, and that gain is counted. One that runs out of steps may have up to 50 meV left. The size correction (after Kumagai and Oba) uses a static permittivity of 30.", "This method can miss carriers that trap themselves on low-spin Co in its oxides, so it may miss one on Ru here, and a shallow level may in truth be deep.", "Only the nearest neighbours are listed, so longer bonds may be left out."], "caution": "The crystal's structure or ground state is in some doubt; see the notes after the results.", "structure": {"cell": {"a": 6.153}, "sites": [["Ta", "4a", 0, 0, 0], ["Ru", "4c", 0.25, 0.25, 0.25], ["Sb", "4b", 0.5, 0.5, 0.5]], "relaxed_in": "r²SCAN", "starting_structure": "a calculated one from the Materials Project"}, "values": {"host_band_gap_eV": 1.29, "stable_charges": [0, -1], "transition_levels": [{"charges": "0/-1", "above_valence_band_eV": 0.01, "below_conduction_band_eV": 1.28, "kind": "shallow acceptor"}], "formation_energy_with_fermi_level_at_valence_band_top_eV": {"0": 1.04, "-1": 1.05}, "formation_energy_with_fermi_level_in_mid_gap_eV": 0.41, "growth_for_these_energies": {"favours_the_defect": "most", "chemical_potentials_from_elements_at_0_K_eV": {"Ge": -0.14, "Sb": -0.19}, "in_equilibrium_with": ["solid Ru₂Ge₃ from the Materials Project", "solid Ta₅Ge₃ from our own calculations", "solid Ta₂Ru₃Ge₂ from OQMD"]}}, "ground_state": {"method": "r²SCAN", "program": "our DFT code", "energy_above_hull_meV_per_atom": 0, "magnetic_order": "none"}, "notes_on_the_results": {"notes": ["Aligned by the mean electrostatic potential, HSE06's valence-band top lies 0.28 eV below r²SCAN's, and its conduction-band bottom 0.16 eV above r²SCAN's, whose gap is 0.86 eV with the supercell's settings. These values leave out spin–orbit coupling, which narrows the ground state's gap by 0.03 eV. Unless it is said below, a deep level stays put while those edges move, so its depth changes by that edge's shift.", "The level (0/−1) is shallow: no deeper state of its hole was found by a search that began in PBEsol, and a hydrogen-like model with a calculated band mass of 0.73 free-electron masses binds it by roughly 0.011 eV.", "At a charge of −1, it has 4 Ru at 2.63 Å and 6 Ta at 3.02 Å, where Sb had 4 Ru at 2.66 Å and 6 Ta at 3.08 Å.", "With the Fermi level less than 0.24 eV below the conduction-band bottom its energy is below zero, so it would form until it had pushed the Fermi level back.", "The remaining notes are on the crystal's structure and ground state.", "Without spin–orbit coupling, a narrow gap in r²SCAN of a compound of Sb, Te, Hg or Tl can be too wide as well as too narrow."]}, "run_times": {"this_property": ["Our DFT code, r²SCAN single point (3 atoms, 6×6×6 k-mesh): 5 s on 4 vCPUs (AMD EPYC).", "Our DFT code, HSE06 single point with band energies (3 atoms, 6×6×6 k-mesh, bands at 3 k-points): 19 s on 16 vCPUs (AMD EPYC).", "Our DFT code, r²SCAN single point with band energies (3 atoms, 7×7×7 k-mesh, bands at 4 k-points): 5 s on 4 vCPUs (AMD EPYC).", "Our DFT code, r²SCAN DFPT Γ-point phonons, permittivity and Born charges with their ground state (3 atoms, 6×6×6 k-mesh, further k-points of its own for the field's response): 13 s on 4 vCPUs (AMD EPYC).", "pydefect, finite-size charge corrections, 5 runs: 2 to 3 s each on 4 vCPUs (Intel Xeon), summing to 11 s.", "Its runs, timed or not, include those on the perfect crystal, and any on an element, but not those behind its hull of competing phases."]}}